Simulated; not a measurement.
{"series": "Splitting the dimer of TaZ5, in the gas", "what_changes": "the ligand Z", "about": "These values are gathered from the members' own records, and the series may have further members that aren't given here. A pair of members is compared in the methods that have both. The methods disagree on it if two put it in opposite orders, each by more than any stated margin, and it's otherwise too close to tell if one is within that margin. Signs are counted likewise. A percentage is null where the mean size is within the margin. Agreement between methods doesn't show that they're right.", "quantities": [{"quantity": "the reaction's enthalpy at 298 K, in kJ/mol", "methods_and_checks": ["Single points, in Gaussian bases, on PBE0-D3(BJ) structures, with shared vibrational and spin–orbit terms. CCSD(T) is in a triple-zeta basis, with MP2's correction to quadruple zeta. A member may never have been made. The check that follows covers only the members that are marked as within it. On 20 measured enthalpies of splitting dimers (halides of Li, Na, K, Al, Ga, In, Sn and Fe, and Al2Me6), ωB97M-V is off by a mean of 5 kJ/mol (3.1%), and passes the marks that were set beforehand."], "members": [{"member": "TaH5 (Z = H)", "note": "The dimer is bridged by 3 H.", "ωB97M-V": 283.6, "PBE0-D3(BJ)": 304.2, "r²SCAN-D4": 298.1, "ωB97M(2)": 315.6, "CCSD(T)": 308.1}, {"member": "TaMe5 (Z = Me)", "note": "The lowest dimer found is a loose pair, with no bonded bridge.", "ωB97M-V": 13.0, "PBE0-D3(BJ)": 14.8, "r²SCAN-D4": 9.5, "ωB97M(2)": 12.5, "CCSD(T)": 14.2}, {"member": "TaEt5 (Z = Et)", "note": "The lowest dimer found is a loose pair, with no bonded bridge.", "ωB97M-V": 6.0, "PBE0-D3(BJ)": 12.0, "r²SCAN-D4": 6.5, "ωB97M(2)": -3.2}, {"member": "TaF5 (Z = F)", "note": "The dimer is bridged by 2 F.", "ωB97M-V": 109.3, "PBE0-D3(BJ)": 86.3, "r²SCAN-D4": 100.7, "ωB97M(2)": 114.3, "CCSD(T)": 117.0}, {"member": "TaCl5 (Z = Cl)", "note": "The dimer is bridged by 2 Cl.", "ωB97M-V": 64.1, "PBE0-D3(BJ)": 58.1, "r²SCAN-D4": 49.3, "ωB97M(2)": 74.7, "CCSD(T)": 67.8}, {"member": "TaBr5 (Z = Br)", "note": "The dimer is bridged by 2 Br.", "ωB97M-V": 60.8, "PBE0-D3(BJ)": 60.2, "r²SCAN-D4": 41.7, "ωB97M(2)": 74.5}, {"member": "TaI5 (Z = I)", "note": "The dimer is bridged by 2 I.", "ωB97M-V": 68.0, "PBE0-D3(BJ)": 76.1, "r²SCAN-D4": 40.0, "ωB97M(2)": 85.5}, {"member": "Ta(NH2)5 (Z = NH2, amido)", "note": "The dimer is bridged by 2 NH2.", "ωB97M-V": 135.4, "PBE0-D3(BJ)": 125.9, "r²SCAN-D4": 122.4, "ωB97M(2)": 146.7, "CCSD(T)": 148.6}, {"member": "Ta(NMe2)5 (Z = NMe2, dimethylamido)", "note": "The lowest dimer found is a loose pair, with no bonded bridge.", "ωB97M-V": 29.5, "PBE0-D3(BJ)": 27.2, "r²SCAN-D4": 23.3, "ωB97M(2)": 26.5}, {"member": "Ta(OH)5 (Z = OH, hydroxo)", "note": "The dimer is bridged by 2 OH.", "ωB97M-V": 150.0, "PBE0-D3(BJ)": 136.2, "r²SCAN-D4": 143.7, "ωB97M(2)": 159.3, "CCSD(T)": 159.0}, {"member": "Ta(OMe)5 (Z = OMe, methoxo)", "note": "The dimer is bridged by 2 OMe.", "ωB97M-V": 161.9, "PBE0-D3(BJ)": 139.7, "r²SCAN-D4": 144.1, "ωB97M(2)": 168.6}, {"member": "Ta(OEt)5 (Z = OEt, ethoxo)", "note": "The dimer is bridged by 2 OEt.", "ωB97M-V": 175.7, "PBE0-D3(BJ)": 152.0, "r²SCAN-D4": 150.1, "ωB97M(2)": 178.8}], "agreement": {"margin": 4.0, "all methods": {"on_each_member's_sign": {"agree": 11, "disagree": 0, "too_close_to_tell": 1}, "on_each_pair's_order": {"agree": 61, "disagree": 1, "too_close_to_tell": 4}}, "PBE0-D3(BJ) against ωB97M-V": {"on_each_member's_sign": {"agree": 12, "disagree": 0}, "on_each_pair's_order": {"agree": 62, "disagree": 0, "too_close_to_tell": 4}, "mean_difference": -5.38, "mean_absolute_difference_as_percent_of_the_mean_size": 10.9, "mean_absolute_difference_in_changes_between_members_as_percent_of_their_mean_size": 17.5}, "r²SCAN-D4 against ωB97M-V": {"on_each_member's_sign": {"agree": 12, "disagree": 0}, "on_each_pair's_order": {"agree": 61, "disagree": 0, "too_close_to_tell": 5}, "mean_difference": -10.7, "mean_absolute_difference_as_percent_of_the_mean_size": 12.6, "mean_absolute_difference_in_changes_between_members_as_percent_of_their_mean_size": 14.6}, "ωB97M(2) against ωB97M-V": {"on_each_member's_sign": {"agree": 11, "disagree": 0, "too_close_to_tell": 1}, "on_each_pair's_order": {"agree": 64, "disagree": 0, "too_close_to_tell": 2}, "mean_difference": 8.04, "mean_absolute_difference_as_percent_of_the_mean_size": 9.7, "mean_absolute_difference_in_changes_between_members_as_percent_of_their_mean_size": 13.0}, "CCSD(T) against ωB97M-V": {"on_each_member's_sign": {"agree": 6, "disagree": 0}, "on_each_pair's_order": {"agree": 15, "disagree": 0}, "mean_difference": 9.88, "mean_absolute_difference_as_percent_of_the_mean_size": 7.9, "mean_absolute_difference_in_changes_between_members_as_percent_of_their_mean_size": 8.9}}}]}